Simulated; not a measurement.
{"material": "amorphous SiO₂/largely crystalline HfO₂ with an oxide layer of 50% Lu and 50% Yb", "family": "dipole layers between amorphous silica and largely crystalline hafnia", "design": {"dopant": "Lu", "codopant": "Yb", "share": 50}, "added_cations_1e14_per_cm2": {"Lu": 3.63, "Yb": 3.63}, "method": "Learned potentials made this structure. NEP89 quenched the two films, and PET-MAD relaxed them, and then, with every mass set to 25 u, melted the middle of the stack at 5000 K, held it at 3200 K for 4.5 ps, cooled it to 1400 K in 9 ps and then to 100 K, and relaxed it. r²SCAN in VASP at 420 eV (PAW, Γ point, dipole correction) then relaxed it for up to 12 steps, towards 0.12 eV/Å. Atoms tagged 0 stayed where the potentials put them, and those tagged 2 moved as one body. A threshold shift is the vacuum step of a blank, which is the same stack with a layer of HfO₂, less this stack's. The learned potential is poor for open 4f shells, so it melted Lu in place of Yb, and only the DFT relaxation tells the two apart. There Yb is trivalent, with its 4f electrons held in the core, so their levels are left out of the gap. Our DFT code has no PAW file of Eu, Gd or Yb with 4f in the core, so VASP calculated these cells. The undoped ones are our DFT code's.", "check_against_measurements": "This method missed its check: for six elements, differences between mean shifts were 0.32 V off, where 0.25 was allowed and predicting no change gives 0.44. That supports a large change's direction, and not its size. The other quantities are unchecked. No measured shift was compared for Lu. No measured shift was compared for Yb.", "limits": "There is no silicon channel, gate metal or fixed charge, and the layer was put at the interface by hand. The potentials have no explicit long-range electrostatics. PET-MAD's energies favour large dipoles more than r²SCAN's do, so it probably exaggerates differences between layers. The slab's free faces can set its gap. The melt's height is fixed by an assumed volume for each oxide, which the added thickness mostly repeats.", "note": "This is one small glass. Its step scatters from glass to glass by 0.6 to 1.2 V, depending on the layer, so only the mean of many is a prediction. A state's shares are of its weight inside VASP's PAW spheres, and another division would give other shares.", "zero_of_the_shifts": "The blank only adds HfO₂ to HfO₂, which should shift nothing, yet its vacuum step lies 0.26 ± 0.05 V from that of the stack with no layer, for an unknown cause. So the zero of these shifts is unsure by about that much, and those from the blank were mostly more negative than the measured ones.", "threshold_shift_of_all_cells_V": {"mean": -0.288, "standard_error": 0.083, "cells": 128, "mean_from_the_stack_with_no_layer": -0.023}, "r2SCAN": {"vacuum_step_hafnia_less_silica_eV": -0.645, "slab_gap_eV": 2.719, "highest_filled_state_shares": {"O": 0.84, "Si": 0.01, "Hf": 0.01, "Lu": 0.06, "Yb": 0.08}, "lowest_empty_state_shares": {"O": 0.13, "Si": 0.01, "Hf": 0.01, "Lu": 0.84, "Yb": 0.01}, "threshold_shift_V": -0.353, "largest_force_left_eV_per_angstrom": 0.278, "dopants": {"Lu": {"effective_coordination_number": 4.5, "oxygen_bond_angstrom": 2.154, "share_of_its_oxygens_on_Si": 0.39, "share_of_its_oxygens_on_Hf": 0.5}, "Yb": {"effective_coordination_number": 5.28, "oxygen_bond_angstrom": 2.186, "share_of_its_oxygens_on_Si": 0.24, "share_of_its_oxygens_on_Hf": 0.67}}, "Si_O_Si_bridges": 44, "oxygens_on_one_Si": 8, "O_O_bonds": 0}, "structure_from_the_learned_potentials": {"cell_angstrom": [10.5, 10.5, 29.0], "elements": "O O Si Si Si Si O Si O O O Si O O O O O O O O Si Si Si Si O O O O O O O Si O O O O O O Si O Si O O O Si Si Si Si O O Si Si Si O O O Si O O O O O O Si Si Si O O O O O O Hf O O O Hf O Hf O O Hf Hf O Hf O O O O Hf O Hf Hf O O O O O O O O O O O O O O O O Hf O O Hf Hf O Hf O O O O Hf Hf Hf O Hf Hf Hf Hf O O O O O O Hf O O O O Hf Hf O O Hf Lu Yb O Lu Lu O O O O Lu Yb O Yb O O O O O O Yb", "tags": "01000011111001110101001001000010001001101101101111101111101100010011000011211122222122212221112211222121211111121222211212121221121122211211212111111111111111111111", "positions_angstrom": [[1.488, 1.186, 6.883], [3.769, 0.903, 10.391], [5.208, 3.607, 6.227], [2.001, 6.512, 8.448], [0.108, 1.765, 7.577], [2.524, 10.424, 6.657], [7.134, 0.089, 10.465], [9.471, 9.708, 12.374], [8.599, 2.284, 10.411], [1.556, 7.575, 12.353], [10.391, 9.916, 13.661], [10.142, 4.735, 7.877], [2.964, 9.984, 8.176], [6.841, 7.951, 10.425], [5.118, 9.31, 9.454], [9.169, 8.16, 12.144], [0.076, 7.246, 5.083], [0.161, 4.657, 13.591], [6.92, 10.474, 6.096], [4.213, 7.617, 11.463], [5.449, 0.636, 6.429], [6.545, 5.991, 6.369], [4.15, 4.534, 11.625], [3.738, 6.014, 6.092], [5.057, 3.62, 7.843], [6.79, 4.026, 9.893], [7.717, 6.801, 5.613], [5.443, 2.107, 5.75], [2.614, 6.814, 5.259], [1.752, 9.341, 5.725], [2.192, 7.132, 9.892], [5.653, 4.68, 8.907], [9.348, 0.839, 7.068], [1.266, 7.563, 7.452], [8.058, 0.069, 12.868], [9.539, 5.99, 7.057], [3.376, 6.123, 7.677], [2.823, 5.437, 11.846], [8.319, 3.865, 10.283], [9.103, 8.836, 6.198], [2.733, 7.011, 11.433], [0.314, 1.71, 9.195], [10.342, 3.314, 7.097], [4.341, 6.449, 14.642], [5.679, 5.968, 13.861], [9.23, 7.217, 6.013], [4.012, 1.469, 11.953], [6.651, 0.22, 12.011], [4.583, 5.005, 10.088], [9.177, 4.552, 9.13], [10.064, 1.595, 10.636], [4.172, 0.146, 9.054], [9.757, 3.551, 12.805], [5.242, 4.744, 12.823], [5.734, 9.452, 12.367], [8.944, 4.56, 11.676], [5.77, 7.986, 11.691], [7.96, 9.428, 8.293], [10.001, 0.046, 11.07], [3.651, 3.023, 11.712], [6.523, 4.466, 5.801], [3.907, 4.44, 5.664], [3.986, 0.092, 5.91], [6.779, 9.321, 9.502], [1.427, 7.761, 5.835], [8.323, 10.082, 6.866], [3.127, 0.792, 13.096], [6.937, 5.707, 14.866], [5.176, 6.732, 5.902], [1.083, 5.178, 8.488], [6.45, 5.825, 8.019], [5.37, 0.556, 8.049], [3.992, 1.899, 19.876], [5.814, 2.964, 20.02], [7.501, 4.264, 22.094], [7.543, 3.292, 18.251], [2.469, 10.01, 17.891], [9.34, 2.914, 19.969], [7.502, 8.045, 23.473], [0.507, 6.798, 21.892], [4.002, 4.27, 22.104], [5.752, 5.38, 22.378], [4.0, 8.048, 23.479], [2.149, 2.962, 19.94], [5.752, 0.136, 22.386], [0.502, 4.269, 22.104], [9.251, 1.499, 23.866], [0.253, 1.451, 15.268], [2.251, 1.504, 23.873], [4.001, 2.8, 23.497], [5.752, 1.501, 23.864], [7.447, 7.06, 19.769], [7.559, 1.873, 19.821], [5.719, 8.221, 16.189], [2.252, 9.196, 23.91], [2.252, 3.948, 23.917], [5.573, 3.926, 16.511], [5.79, 8.287, 20.088], [9.248, 3.944, 23.915], [0.504, 9.523, 22.094], [3.994, 1.551, 21.91], [5.788, 5.703, 20.122], [2.25, 6.754, 23.857], [2.42, 3.868, 16.418], [7.5, 1.546, 21.908], [5.733, 0.446, 20.298], [9.264, 0.402, 20.226], [4.002, 3.408, 18.438], [7.123, 1.537, 15.611], [3.939, 7.436, 16.344], [3.797, 6.033, 17.876], [3.99, 6.799, 21.893], [9.113, 9.745, 18.328], [0.504, 8.046, 23.478], [5.754, 9.192, 23.905], [2.252, 0.142, 22.391], [7.502, 9.519, 22.087], [9.155, 5.656, 20.196], [8.93, 9.247, 16.336], [4.0, 9.523, 22.094], [0.528, 6.969, 19.786], [0.501, 2.799, 23.498], [5.804, 9.732, 18.671], [9.253, 6.749, 23.845], [0.523, 1.678, 19.709], [9.252, 5.38, 22.377], [2.251, 5.386, 22.382], [9.299, 4.382, 18.473], [2.362, 0.437, 20.073], [5.755, 3.946, 23.916], [8.79, 2.84, 13.846], [0.464, 0.189, 18.202], [5.75, 6.752, 23.844], [0.503, 1.551, 21.911], [7.502, 2.797, 23.494], [0.467, 3.122, 18.066], [2.238, 5.692, 20.208], [9.25, 9.189, 23.903], [0.488, 5.707, 18.22], [2.168, 4.418, 18.423], [9.253, 0.136, 22.387], [4.307, 0.787, 18.175], [7.5, 6.793, 21.89], [5.846, 4.401, 18.472], [10.318, 6.501, 12.406], [1.76, 0.018, 14.59], [9.395, 8.161, 19.574], [7.564, 7.404, 16.322], [4.046, 2.447, 16.513], [7.383, 8.465, 18.235], [7.47, 5.892, 18.042], [6.359, 7.023, 12.822], [0.15, 2.519, 11.862], [8.818, 0.561, 14.988], [0.474, 3.442, 15.682], [2.419, 8.778, 16.123], [3.876, 7.211, 19.738], [9.222, 4.344, 16.424], [5.656, 1.469, 12.247], [7.49, 0.496, 18.333], [4.1, 8.737, 18.153], [1.852, 8.267, 19.185], [2.618, 0.848, 16.345], [7.436, 3.568, 15.539]]}, "structure_after_r2SCAN": {"cell_angstrom": [10.5, 10.5, 29.0], "elements": "O O Si Si Si Si O Si O O O Si O O O O O O O O Si Si Si Si O O O O O O O Si O O O O O O Si O Si O O O Si Si Si Si O O Si Si Si O O O Si O O O O O O Si Si Si O O O O O O Hf O O O Hf O Hf O O Hf Hf O Hf O O O O Hf O Hf Hf O O O O O O O O O O O O O O O O Hf O O Hf Hf O Hf O O O O Hf Hf Hf O Hf Hf Hf Hf O O O O O O Hf O O O O Hf Hf O O Hf Lu Yb O Lu Lu O O O O Lu Yb O Yb O O O O O O Yb", "tags": "01000011111001110101001001000010001001101101101111101111101100010011000011211122222122212221112211222121211111121222211212121221121122211211212111111111111111111111", "positions_angstrom": [[1.488, 1.186, 6.883], [3.774, 0.954, 10.351], [5.208, 3.607, 6.227], [2.001, 6.512, 8.448], [0.108, 1.765, 7.577], [2.524, 10.424, 6.657], [7.136, 0.11, 10.423], [9.514, 9.718, 12.328], [8.614, 2.265, 10.362], [1.544, 7.598, 12.323], [10.46, 10.024, 13.563], [10.142, 4.735, 7.877], [2.964, 9.984, 8.176], [6.852, 7.96, 10.344], [5.112, 9.322, 9.46], [9.204, 8.159, 12.156], [0.076, 7.246, 5.083], [0.256, 4.643, 13.45], [6.92, 10.474, 6.096], [4.202, 7.704, 11.44], [5.449, 0.636, 6.429], [6.545, 5.991, 6.369], [4.229, 4.579, 11.645], [3.738, 6.014, 6.092], [5.057, 3.62, 7.843], [6.778, 3.982, 9.873], [7.717, 6.801, 5.613], [5.443, 2.107, 5.75], [2.614, 6.814, 5.259], [1.752, 9.341, 5.725], [2.177, 7.089, 9.911], [5.653, 4.68, 8.907], [9.348, 0.839, 7.068], [1.266, 7.563, 7.452], [8.102, 0.091, 12.807], [9.539, 5.99, 7.057], [3.376, 6.123, 7.677], [2.918, 5.49, 11.925], [8.312, 3.844, 10.248], [9.103, 8.836, 6.198], [2.754, 7.034, 11.446], [0.347, 1.708, 9.176], [10.342, 3.314, 7.097], [4.533, 6.578, 14.532], [5.846, 6.006, 13.782], [9.23, 7.217, 6.013], [4.05, 1.518, 11.894], [6.68, 0.231, 11.973], [4.62, 5.069, 10.099], [9.142, 4.552, 9.091], [10.072, 1.565, 10.591], [4.172, 0.146, 9.054], [9.807, 3.549, 12.714], [5.344, 4.726, 12.834], [5.799, 9.443, 12.35], [8.968, 4.552, 11.61], [5.784, 8.002, 11.61], [7.96, 9.428, 8.293], [10.001, 0.004, 10.974], [3.712, 3.076, 11.683], [6.523, 4.466, 5.801], [3.907, 4.44, 5.664], [3.986, 0.092, 5.91], [6.778, 9.343, 9.47], [1.427, 7.761, 5.835], [8.323, 10.082, 6.866], [3.16, 0.846, 13.024], [7.17, 5.846, 14.721], [5.176, 6.732, 5.902], [1.083, 5.178, 8.488], [6.45, 5.825, 8.019], [5.37, 0.556, 8.049], [4.269, 2.129, 19.601], [6.083, 3.204, 19.746], [7.771, 4.508, 21.796], [7.779, 3.534, 17.947], [2.721, 10.262, 17.707], [9.578, 3.143, 19.681], [7.771, 8.289, 23.175], [0.776, 7.043, 21.593], [4.271, 4.514, 21.805], [6.022, 5.625, 22.079], [4.269, 8.292, 23.18], [2.404, 3.169, 19.682], [6.021, 0.381, 22.087], [0.771, 4.513, 21.805], [9.521, 1.744, 23.568], [0.304, 1.606, 15.115], [2.52, 1.748, 23.575], [4.271, 3.044, 23.199], [6.021, 1.746, 23.565], [7.706, 7.296, 19.505], [7.809, 2.107, 19.535], [5.952, 8.459, 15.948], [2.521, 9.441, 23.612], [2.521, 4.193, 23.618], [5.753, 4.154, 16.285], [6.058, 8.531, 19.811], [9.517, 4.189, 23.617], [0.774, 9.767, 21.795], [4.263, 1.795, 21.612], [6.05, 5.947, 19.857], [2.52, 6.998, 23.558], [2.702, 4.054, 16.217], [7.77, 1.791, 21.61], [6.003, 0.69, 20.01], [9.522, 0.638, 19.953], [4.258, 3.638, 18.212], [7.151, 1.688, 15.482], [4.169, 7.69, 16.149], [4.099, 6.272, 17.639], [4.259, 7.043, 21.594], [9.38, 9.96, 18.097], [0.773, 8.291, 23.18], [6.023, 9.436, 23.607], [2.521, 0.386, 22.093], [7.771, 9.763, 21.789], [9.426, 5.888, 19.915], [9.142, 9.45, 16.117], [4.269, 9.768, 21.795], [0.794, 7.184, 19.506], [0.771, 3.044, 23.2], [6.072, 9.964, 18.397], [9.522, 6.994, 23.547], [0.766, 1.916, 19.439], [9.521, 5.624, 22.079], [2.521, 5.631, 22.084], [9.554, 4.617, 18.21], [2.64, 0.662, 19.777], [6.024, 4.19, 23.618], [8.794, 2.86, 13.712], [0.709, 0.401, 17.973], [6.019, 6.996, 23.546], [0.773, 1.796, 21.612], [7.771, 3.042, 23.196], [0.723, 3.342, 17.831], [2.503, 5.925, 19.93], [9.52, 9.434, 23.605], [0.754, 5.917, 17.952], [2.432, 4.623, 18.186], [9.522, 0.38, 22.088], [4.591, 1.025, 17.904], [7.769, 7.037, 21.591], [6.068, 4.645, 18.235], [10.344, 6.502, 12.384], [1.817, 0.134, 14.524], [9.661, 8.371, 19.303], [7.774, 7.624, 16.122], [4.305, 2.61, 16.295], [7.644, 8.691, 17.989], [7.728, 6.124, 17.789], [6.439, 6.975, 12.627], [0.182, 2.489, 11.796], [8.875, 0.76, 14.824], [0.759, 3.566, 15.54], [2.62, 8.994, 15.934], [4.142, 7.461, 19.476], [9.502, 4.531, 16.184], [5.686, 1.478, 12.199], [7.772, 0.711, 18.079], [4.353, 8.99, 17.908], [2.099, 8.493, 18.915], [2.78, 1.103, 16.163], [7.636, 3.713, 15.474]]}, "run_times": ["melt and quench of 2 cells with the learned potential PET-MAD, 64 runs (164 atoms): 2,031 to 5,452 s each on 4 vCPUs (AMD EPYC, Intel Xeon).", "r²SCAN relaxation in VASP, 128 runs (164 atoms): 2,058 to 8,592 s each on 16 vCPUs (AMD EPYC, Intel Xeon).", "HSE06 single point in VASP, 4 runs (164 atoms): 1,301 to 2,022 s each on 16 vCPUs (AMD EPYC, Intel Xeon)."]}